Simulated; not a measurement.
{"formula": "Hf2V3Al", "space_group": "R-3m", "property": "orbital make-up of the electronic states", "method": {"name": "r²SCAN, with Löwdin's projections of the states", "program": "our DFT code", "known_error": "In our tests on 61 crystals, our DFT code and VASP agreed within 0.05 eV on a centre and 1 point on a share nine times in ten, but another choice of orbitals often changes a share by 10 to 60% of itself, and typically moves a centre by 0.1 eV, or by 0.3 for an early metal's d and 0.7 for a metal's p."}, "notes": ["Our DFT code projects the states on free atoms' orbitals, made orthogonal by Löwdin's method, and our own script averages over energy, so counts and shares are approximate.", "A shell's centre is the mean energy of the middle 80% of its filled states, over all its element's atoms, and its marks are the means around their 10% and 90% points. Its count includes its share of the bonds, so a formally empty shell has one too.", "Energies are from the Fermi level, and states are counted down to −17 eV. A shell may have gaps between its marks, so its centre is a mean and needn't be a level. Weight in a distant band can pull a mark far out, and the centre too.", "Densities of states are of both spins, and are converged to about 5%, except beside narrow peaks and in dips. Those at the Fermi level are averaged over about 0.1 eV, so beside a steep edge they take in its tail.", "The rest of the states lies in shells that aren't named, such as most elements' outer s, or in no orbital, as between the atoms. Most metals' empty p shells aren't projected on, so their neighbours' counts and shares take in part of that weight.", "These states are calculated without spin–orbit coupling, which would split Hf 5d.", "The remaining notes are on the crystal's structure and ground state.", "r²SCAN can give a metal moments that are too large, or that the real one lacks, and can choose the wrong order."], "caution": "The crystal's structure or ground state is in some doubt; see the notes after the results.", "values": {"filled_shells": {"Hf 5d": {"electrons_per_atom": 3.1, "centre_eV": -1.54, "lower_mark_eV": -3.9, "upper_mark_eV": -0.3}, "V 3d": {"electrons_per_atom": 3.9, "centre_eV": -1.33, "lower_mark_eV": -2.9, "upper_mark_eV": -0.3}, "Al 3p": {"electrons_per_atom": 2.6, "centre_eV": -2.63, "lower_mark_eV": -4.6, "upper_mark_eV": -0.9}}, "states_at_the_fermi_level_per_eV_per_atom": 1.0, "mean_states_per_eV_per_atom_in_ranges_from_the_fermi_level": {"−1.5 to 0 eV": 1.4, "−0.3 to 0 eV": 1.09, "0 to 0.3 eV": 0.99, "0 to 1.5 eV": 0.81}, "shares_at_the_fermi_level_percent": {"V 3d": 50, "Hf 5d": 35, "Al 3p": 3, "the rest": 12}, "states_at_the_fermi_level_per_eV_per_atom_of_its_element": {"Hf 5d": 1.04, "V 3d": 1.0, "Al 3p": 0.19}}, "structure": {"cell": {"a": 5.156, "c": 13.288}, "sites": [["Hf", "6c", 0, 0, 0.378], ["V", "9d", 0.5, 0, 0.5], ["Al", "3a", 0, 0, 0]], "relaxed_in": "r²SCAN", "starting_structure": "a calculated one from the Alexandria database"}, "ground_state": {"method": "r²SCAN", "program": "our DFT code", "energy_above_hull_meV_per_atom": 48, "magnetic_order": "antiferromagnetic"}, "notes_on_the_results": {"notes": ["Within 1.5 eV of the Fermi level the density of states, per eV and atom and averaged over about 0.1 eV, is highest (1.65) at −1.45 eV. It stays above half of that from −1.83 to +0.88 eV, which reaches beyond those 1.5 eV. Within 1.5 eV of the Fermi level it is lowest (0.30) at +1.10 eV.", "The remaining notes are on the crystal's structure and ground state.", "In its magnetic order, a distortion strains the crystal by up to 1.5% and shifts atoms by up to 0.09 Å, which is averaged out in the structure that is given."]}, "run_times": {"this_property": ["Our DFT code, r²SCAN single point with density of states (12 atoms, 256 k-points, 1,800-point k-mesh for the density of states, spin-polarised): 1.7 min on 16 vCPUs (AMD EPYC)."]}}